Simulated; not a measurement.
{"formula": "V2Pd8As", "space_group": "Immm", "property": "plasma frequency and Fermi velocity", "method": {"name": "r²SCAN", "program": "The DFT code and BoltzTraP2 26.3.1", "known_error": "In our tests on 28 metals, its plasma frequencies missed the measured ones by 13% in the median and were mostly too high, most of all in the magnets Fe and FeSn, at 1.7 and 2.6 times the measured."}, "notes": ["BoltzTraP2 interpolated the bands from 3480 irreducible k-points. The sums over the Fermi surface are at 300 K, without spin–orbit coupling. The plasma frequency is Drude's, unscreened. All electrons are taken to have one mean free path λ, which isn't calculated. Correlations that make electrons heavier are left out.", "These are the figures of the magnetic order that is given, and can change much with that order.", "The remaining notes are on the crystal's structure and ground state.", "A non-collinear magnetic order, of which none was calculated, may be lower.", "r²SCAN can give a metal moments that are too large, or that the real one lacks, and can choose the wrong order."], "caution": "The crystal's structure or ground state is in some doubt; see the notes after the results.", "structure": {"cell": {"a": 4.468, "b": 5.592, "c": 13.424}, "sites": [["V", "4i", 0, 0, 0.1901], ["Pd", "4g", 0, 0.2444, 0], ["Pd", "4j", 0.5, 0, 0.3127], ["Pd", "8l", 0, 0.2624, 0.3615], ["As", "2c", 0.5, 0.5, 0]], "relaxed_in": "r²SCAN", "starting_structure": "a calculated one from the Alexandria database"}, "values": {"plasma_frequency_eV": 2.57, "rms_fermi_velocity_1e5_m_per_s": 2.54, "resistivity_times_mean_free_path_1e-16_ohm_m2": 21.5, "lowest_plasma_frequency_eV": 1.72, "highest_plasma_frequency_eV": 3.37, "resistivity_times_mean_free_path_along_best_axis_1e-16_ohm_m2": 14.7, "resistivity_times_mean_free_path_along_worst_axis_1e-16_ohm_m2": 43.8}, "ground_state": {"method": "r²SCAN", "program": "dft", "energy_above_hull_meV_per_atom": 58, "magnetic_order": "antiferromagnetic"}, "notes_on_the_results": {"notes": ["The plasma frequency is 3.37 eV along b, 2.37 along a and 1.72 along c, with a root mean square of 2.57. On their own k-mesh, these sums have 0.60 states per eV and atom at the Fermi level.", "The resistivity times λ is 14.7 × 10⁻¹⁶ Ω m² along b, 20.5 along a and 43.8 along c, with a harmonic mean of 21.5.", "The remaining notes are on the crystal's structure and ground state.", "The crystal's relaxation moved far from the starting structure.", "The crystal's relaxation began in space group C2/m with 11 atoms in the primitive cell, and ended within 0.03 Å of the higher symmetry of space group Immm."]}, "run_times": {"this_property": ["r²SCAN single point with band energies, 31 runs (22 atoms, 288 k-points, spin-polarised): from 1.9 min (bands at 182 k-points) to 4.8 min (bands at 249 k-points) on 16 vCPUs, summing to 1.8 h.", "BoltzTraP2, band interpolation and Boltzmann transport, 4 runs (22 atoms, 26 bands): from 4 s (68 irreducible k-points) to 12 s (1,243 irreducible k-points) on 4 vCPUs (AMD EPYC), summing to 32 s.", "BoltzTraP2, band interpolation and Boltzmann transport (22 atoms, 26 bands, 3,480 irreducible k-points): 38 s on 32 vCPUs (Intel Xeon).", "Together these used 29 vCPU-hours."]}}